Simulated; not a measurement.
{"material": "amorphous SiO₂/largely crystalline HfO₂ with an oxide layer of Ba, at 10.9×10¹⁴ cations/cm²", "family": "thinner and thicker dipole layers between amorphous silica and largely crystalline hafnia", "design": {"dopant": "Ba", "codopant": null, "share": 50, "cations": 12}, "added_cations_1e14_per_cm2": {"Ba": 10.88}, "method": "Learned potentials made this structure. NEP89 quenched the two films, and PET-MAD relaxed them, and then, with every mass set to 25 u, melted the middle of the stack at 5000 K, held it at 3200 K for 4.5 ps, cooled it to 1400 K in 9 ps and then to 100 K, and relaxed it. r²SCAN at 500 eV (PAW, Γ point, dipole correction) then relaxed it for up to 12 steps, towards 0.12 eV/Å. Atoms tagged 0 stayed where the potentials put them, and those tagged 2 moved as one body. The undoped stacks' and crystalline oxides' values were calculated beforehand in the DFT code, with the same PAW files. A threshold shift is the vacuum step of a blank, which is the same stack with a layer of HfO₂, less this stack's. The blank's layer has as many cations as this one. What HSE06 adds to the blank is taken from a blank with eight. No cell was tested for whether bonds still join the silica to the hafnia.", "check_against_measurements": "At this dose the method failed its check. With La, Al and Y, mean shifts from the blank were 0.37 V off, where predicting no shift gives 0.29, though the three came out in the measured order. From the stack with no layer, which wasn't the check's zero, they were 0.20 V off. The measured values were interpolated or scaled from other doses, and the other elements and quantities are unchecked at this one. No measured shift was compared for Ba.", "limits": "There is no silicon channel, gate metal or fixed charge, and the layer was put at the interface by hand. The potentials have no explicit long-range electrostatics. PET-MAD's energies favour large dipoles more than r²SCAN's do, so it probably exaggerates differences between layers. The slab's free faces can set its gap. The melt's height is fixed by an assumed volume for each oxide, which the added thickness mostly repeats.", "note": "This is one small glass. Its step scatters from glass to glass by 0.6 to 1.2 V, depending on the layer, so only the mean of many is a prediction. A state's shares are as the DFT code divides it among the atoms, and another division would give other shares.", "zero_of_the_shifts": "The blank only adds HfO₂ to HfO₂, which should shift nothing, yet its vacuum step lies 0.41 ± 0.05 V from that of the stack with no layer, for an unknown cause. So the zero of these shifts is unsure by about that much, and those from the blank were mostly more negative than the measured ones.", "threshold_shift_of_all_cells_V": {"mean": -1.905, "standard_error": 0.092, "cells": 128, "mean_from_the_stack_with_no_layer": -1.495}, "r2SCAN": {"vacuum_step_hafnia_less_silica_eV": -1.668, "slab_gap_eV": 3.191, "highest_filled_state_shares": {"Si": 0.0, "O": 0.87, "Hf": 0.01, "Ba": 0.12}, "lowest_empty_state_shares": {"Si": 0.0, "O": 0.4, "Hf": 0.6, "Ba": 0.0}, "threshold_shift_V": 0.303, "largest_force_left_eV_per_angstrom": 0.058, "dopants": {"Ba": {"effective_coordination_number": 5.44, "oxygen_bond_angstrom": 2.714, "share_of_its_oxygens_on_Si": 0.42, "share_of_its_oxygens_on_Hf": 0.48}}, "Si_O_Si_bridges": 44, "oxygens_on_one_Si": 8, "O_O_bonds": 0}, "structure_from_the_learned_potentials": {"cell_angstrom": [10.5, 10.5, 32.0], "elements": "Si O O O O Si Si O O O Si O Si O O Si Si O Si Si O O O O O O O Si O O Si O O O O O O O Si O Si Si O O Si O Si O O O O Si O O O O Si O O O Si O O Si O O Si O O Si Si Si O O O O Hf O O Hf Hf O O O O O Hf O O O O O Hf O O O Hf O O O O O O Hf O O Hf Hf Hf O O O O O Hf O O Hf Hf Hf O O Hf O O Hf O O O O Hf Hf O O Hf O Hf O Hf Hf O Hf Hf O Ba Ba O Ba Ba O Ba O Ba Ba Ba Ba O Ba Ba O Ba O O O O O O O", "tags": "111110100100100011010101010011010011110010011010100100100001111001011011112111211211121112121122212211112122121221111112222221212122112222122222111111111111111111111111", "positions_angstrom": [[9.955, 2.182, 15.526], [9.663, 8.853, 12.721], [4.254, 7.738, 12.372], [0.337, 1.312, 12.177], [4.282, 1.254, 16.253], [1.683, 9.349, 6.22], [9.191, 6.786, 9.889], [3.358, 4.165, 8.816], [4.925, 0.256, 5.978], [8.386, 7.927, 10.658], [9.61, 0.079, 6.404], [5.833, 0.377, 8.445], [4.136, 1.88, 11.565], [0.012, 7.313, 9.096], [5.95, 8.423, 5.648], [5.747, 9.278, 8.714], [7.94, 2.416, 10.305], [0.501, 4.134, 12.612], [7.364, 8.308, 6.492], [6.842, 0.435, 12.256], [2.105, 6.207, 8.064], [6.637, 4.381, 13.172], [8.967, 1.576, 6.226], [9.516, 2.629, 13.949], [4.511, 8.769, 7.769], [7.038, 9.329, 12.339], [7.072, 8.589, 8.076], [4.584, 9.181, 6.175], [9.188, 2.997, 11.184], [2.82, 1.196, 12.263], [1.116, 0.447, 8.525], [5.29, 0.845, 11.978], [8.209, 4.13, 6.917], [3.106, 8.949, 5.497], [0.958, 6.78, 12.512], [3.703, 1.851, 10.028], [7.649, 0.958, 10.942], [7.298, 0.944, 13.678], [8.014, 2.541, 7.149], [8.266, 6.064, 8.817], [0.647, 8.277, 13.136], [0.682, 6.831, 7.692], [0.907, 7.991, 6.614], [1.606, 9.451, 12.487], [8.214, 8.232, 12.232], [1.533, 2.036, 8.51], [10.137, 2.725, 12.46], [8.243, 2.182, 8.72], [1.602, 5.059, 10.492], [2.145, 10.183, 7.532], [6.48, 2.259, 6.741], [1.531, 0.357, 11.672], [10.131, 0.107, 7.962], [10.202, 5.732, 7.036], [9.092, 7.334, 16.772], [7.892, 6.78, 6.323], [8.597, 5.654, 7.267], [3.987, 2.076, 7.55], [8.492, 9.428, 6.085], [9.631, 5.726, 11.036], [5.949, 4.333, 11.732], [3.642, 6.615, 9.983], [6.724, 3.467, 10.56], [5.31, 1.259, 7.182], [0.48, 10.253, 5.526], [5.47, 8.531, 10.136], [3.064, 2.584, 8.748], [1.342, 0.026, 10.096], [7.863, 7.138, 13.322], [2.675, 5.5, 9.383], [4.766, 7.25, 10.964], [0.59, 5.455, 11.658], [5.415, 10.324, 21.008], [3.858, 7.832, 21.964], [1.936, 9.432, 24.689], [7.051, 1.534, 19.278], [7.303, 6.798, 17.343], [1.984, 9.808, 20.847], [8.935, 9.432, 24.688], [3.47, 0.872, 21.102], [2.08, 8.662, 22.534], [3.686, 9.106, 26.502], [3.64, 10.208, 22.936], [3.323, 4.7, 17.673], [1.609, 1.815, 21.652], [1.932, 1.46, 24.488], [0.18, 5.829, 20.737], [1.145, 7.148, 21.815], [3.653, 4.935, 22.922], [5.435, 4.181, 24.688], [6.88, 2.546, 22.143], [8.936, 4.184, 24.691], [5.387, 8.944, 22.506], [5.581, 4.993, 20.719], [3.685, 1.413, 26.442], [0.184, 6.666, 26.452], [3.687, 0.045, 24.971], [0.708, 6.416, 18.978], [7.186, 6.664, 26.447], [1.936, 4.184, 24.686], [3.781, 1.375, 19.294], [4.006, 2.618, 21.96], [6.423, 7.447, 19.184], [7.298, 0.878, 21.056], [0.188, 3.854, 26.501], [7.254, 10.112, 22.895], [5.435, 7.96, 26.078], [0.184, 0.047, 24.972], [7.282, 6.177, 20.492], [7.184, 3.854, 26.503], [0.173, 4.43, 22.863], [0.184, 9.108, 26.501], [8.933, 1.46, 24.491], [7.251, 4.974, 22.88], [2.103, 3.656, 22.402], [1.797, 4.538, 20.721], [8.96, 4.595, 20.836], [8.77, 3.573, 22.508], [8.738, 8.658, 22.373], [8.935, 7.96, 26.078], [8.936, 6.712, 24.494], [3.687, 6.664, 26.45], [5.435, 2.709, 26.077], [5.433, 1.459, 24.491], [0.185, 1.414, 26.444], [5.423, 4.0, 22.414], [7.184, 9.106, 26.502], [0.281, 0.881, 19.092], [5.433, 6.707, 24.494], [0.131, 9.709, 22.796], [8.935, 2.709, 26.077], [1.934, 7.961, 26.081], [9.235, 1.912, 21.43], [6.878, 7.706, 22.059], [0.186, 5.299, 24.978], [5.436, 9.431, 24.686], [3.686, 5.298, 24.976], [7.186, 1.413, 26.448], [0.186, 0.541, 20.98], [7.186, 5.296, 24.976], [1.934, 6.712, 24.497], [1.936, 2.709, 26.074], [7.187, 0.047, 24.974], [3.685, 3.855, 26.501], [5.488, 6.794, 14.289], [8.852, 5.234, 14.575], [0.833, 8.198, 14.709], [1.545, 6.038, 16.533], [2.792, 10.086, 15.009], [8.538, 1.792, 16.229], [3.437, 6.515, 19.627], [0.521, 0.964, 15.58], [2.22, 2.304, 17.521], [5.055, 9.826, 18.025], [9.097, 2.978, 18.591], [0.445, 8.903, 18.115], [5.718, 5.869, 11.204], [5.422, 3.544, 18.443], [6.148, 2.59, 15.066], [2.766, 8.482, 17.337], [8.502, 9.611, 15.232], [4.535, 3.411, 11.978], [0.032, 3.562, 16.211], [6.403, 8.295, 16.294], [7.648, 5.247, 18.746], [9.089, 7.182, 21.035], [6.766, 5.303, 16.121], [8.826, 9.911, 20.815]]}, "structure_after_r2SCAN": {"cell_angstrom": [10.5, 10.5, 32.0], "elements": "Si O O O O Si Si O O O Si O Si O O Si Si O Si Si O O O O O O O Si O O Si O O O O O O O Si O Si Si O O Si O Si O O O O Si O O O O Si O O O Si O O Si O O Si O O Si Si Si O O O O Hf O O Hf Hf O O O O O Hf O O O O O Hf O O O Hf O O O O O O Hf O O Hf Hf Hf O O O O O Hf O O Hf Hf Hf O O Hf O O Hf O O O O Hf Hf O O Hf O Hf O Hf Hf O Hf Hf O Ba Ba O Ba Ba O Ba O Ba Ba Ba Ba O Ba Ba O Ba O O O O O O O", "tags": "111110100100100011010101010011010011110010011010100100100001111001011011112111211211121112121122212211112122121221111112222221212122112222122222111111111111111111111111", "positions_angstrom": [[9.988, 2.32, 15.575], [9.687, 8.826, 12.693], [4.237, 7.793, 12.372], [0.261, 1.29, 12.181], [4.298, 1.485, 16.188], [1.683, 9.349, 6.22], [9.178, 6.809, 9.887], [3.358, 4.165, 8.816], [4.925, 0.256, 5.978], [8.367, 7.964, 10.633], [9.61, 0.079, 6.404], [5.833, 0.377, 8.445], [4.101, 1.917, 11.574], [0.012, 7.313, 9.096], [5.95, 8.423, 5.648], [5.747, 9.278, 8.714], [7.896, 2.451, 10.294], [0.487, 4.128, 12.584], [7.364, 8.308, 6.492], [6.784, 0.505, 12.257], [2.105, 6.207, 8.064], [6.638, 4.415, 13.167], [8.967, 1.576, 6.226], [9.522, 2.669, 13.978], [4.511, 8.769, 7.769], [7.076, 9.416, 12.366], [7.072, 8.589, 8.076], [4.584, 9.181, 6.175], [9.138, 2.998, 11.204], [2.74, 1.301, 12.251], [1.116, 0.447, 8.525], [5.204, 0.84, 12.026], [8.209, 4.13, 6.917], [3.106, 8.949, 5.497], [0.985, 6.778, 12.497], [3.714, 1.854, 10.026], [7.532, 1.005, 10.906], [7.256, 1.087, 13.644], [8.014, 2.541, 7.149], [8.266, 6.064, 8.817], [0.69, 8.294, 13.091], [0.682, 6.831, 7.692], [0.907, 7.991, 6.614], [1.628, 9.48, 12.448], [8.204, 8.276, 12.209], [1.533, 2.036, 8.51], [10.1, 2.729, 12.469], [8.243, 2.182, 8.72], [1.579, 5.049, 10.467], [2.145, 10.183, 7.532], [6.48, 2.259, 6.741], [1.497, 0.394, 11.664], [10.131, 0.107, 7.962], [10.202, 5.732, 7.036], [9.153, 7.703, 16.76], [7.892, 6.78, 6.323], [8.597, 5.654, 7.267], [3.987, 2.076, 7.55], [8.492, 9.428, 6.085], [9.618, 5.76, 11.049], [5.939, 4.369, 11.732], [3.62, 6.617, 10.008], [6.706, 3.532, 10.532], [5.31, 1.259, 7.182], [0.48, 10.253, 5.526], [5.467, 8.54, 10.137], [3.064, 2.584, 8.748], [1.324, 0.037, 10.093], [7.805, 7.181, 13.278], [2.675, 5.5, 9.383], [4.748, 7.278, 10.973], [0.584, 5.456, 11.642], [5.48, 10.95, 21.006], [3.91, 8.483, 21.936], [1.998, 10.076, 24.686], [7.113, 2.101, 19.272], [7.368, 7.164, 17.294], [2.042, 10.43, 20.84], [8.997, 10.076, 24.685], [3.54, 1.488, 21.072], [2.14, 9.297, 22.534], [3.748, 9.75, 26.499], [3.704, 10.85, 22.935], [3.362, 5.172, 17.621], [1.684, 2.441, 21.642], [1.994, 2.104, 24.485], [0.236, 6.427, 20.796], [1.177, 7.802, 21.834], [3.717, 5.549, 22.935], [5.497, 4.825, 24.685], [6.942, 3.179, 22.117], [8.998, 4.828, 24.688], [5.446, 9.578, 22.503], [5.612, 5.644, 20.735], [3.747, 2.058, 26.439], [0.246, 7.31, 26.45], [3.749, 0.689, 24.968], [0.739, 6.999, 19.033], [7.248, 7.308, 26.444], [1.999, 4.828, 24.683], [3.849, 1.914, 19.25], [4.08, 3.255, 21.891], [6.567, 8.008, 19.113], [7.374, 1.492, 21.057], [0.25, 4.498, 26.498], [7.317, 10.739, 22.897], [5.497, 8.604, 26.075], [0.246, 0.691, 24.969], [7.341, 6.775, 20.481], [7.246, 4.499, 26.5], [0.236, 5.07, 22.864], [0.247, 9.752, 26.498], [8.995, 2.105, 24.488], [7.311, 5.603, 22.879], [2.178, 4.264, 22.411], [1.886, 5.168, 20.752], [9.028, 5.194, 20.835], [8.822, 4.192, 22.5], [8.798, 9.278, 22.359], [8.997, 8.605, 26.076], [8.999, 7.356, 24.491], [3.749, 7.308, 26.447], [5.497, 3.353, 26.074], [5.495, 2.104, 24.488], [0.247, 2.058, 26.441], [5.48, 4.631, 22.413], [7.246, 9.75, 26.499], [0.354, 1.495, 19.097], [5.495, 7.352, 24.491], [0.189, 10.364, 22.808], [8.998, 3.353, 26.074], [1.996, 8.606, 26.079], [9.295, 2.525, 21.433], [6.93, 8.351, 22.02], [0.248, 5.943, 24.976], [5.498, 10.075, 24.683], [3.748, 5.942, 24.974], [7.248, 2.057, 26.446], [0.261, 1.168, 20.985], [7.248, 5.94, 24.973], [1.996, 7.356, 24.494], [1.998, 3.353, 26.071], [7.249, 0.691, 24.972], [3.747, 4.499, 26.499], [5.457, 6.873, 14.306], [8.876, 5.333, 14.491], [0.908, 8.264, 14.659], [1.444, 6.494, 16.606], [2.829, 10.245, 14.993], [8.585, 1.931, 16.292], [3.454, 7.078, 19.578], [0.574, 1.118, 15.653], [2.332, 2.705, 17.377], [5.142, 10.283, 18.005], [9.154, 3.504, 18.545], [0.459, 9.505, 18.165], [5.694, 5.904, 11.224], [5.454, 4.099, 18.511], [6.246, 2.732, 15.138], [2.762, 8.929, 17.382], [8.552, 9.797, 15.129], [4.528, 3.443, 11.968], [0.038, 3.747, 16.179], [6.402, 8.556, 16.198], [7.641, 5.714, 18.79], [9.141, 7.775, 21.06], [6.916, 5.563, 16.142], [8.903, 10.516, 20.801]]}, "run_times": ["melt and quench of 2 cells with the learned potential PET-MAD, 64 runs (168 atoms): 2,013 to 5,289 s each on 4 vCPUs (AMD EPYC, Intel Xeon).", "r²SCAN relaxation, 127 runs (168 atoms): 137 to 1,746 s each on 16 vCPUs (AMD EPYC, Intel Xeon).", "HSE06 single point, 4 runs (168 atoms): 495 to 1,125 s each on 16 vCPUs (AMD EPYC, Intel Xeon).", "r²SCAN relaxation (168 atoms): 643 s on 16 vCPUs (AMD EPYC)."]}